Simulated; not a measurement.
{"formula": "Y3Zr2Sb3", "space_group": "P6_3/mcm", "property": "magnetic ground state among collinear orders", "method": {"name": "r²SCAN+rVV10", "program": "dft", "known_error": "On metals with no moment on V to Ni or in an f shell in our tests, it told rightly whether a magnet has a net moment or is an antiferromagnet in 4 of 7, gave moments to 7 of 18 that have no magnetic order, and made weak magnets' moments several times too large. Its competing phases and elements may have used any of our builds. Put on one zero, their energies agreed within 0.13 meV per atom in nine of ten, but about one magnetic run in fifty ended in another state."}, "notes": ["The values leave out spin–orbit coupling."], "values": {"magnetic_order": "none", "kind_of_order_is_decided_in_this_method": true, "net_moment_μB_per_formula_unit": 0.0}, "structure": {"cell": {"a": 8.786, "c": 5.985}, "sites": [["Y", "6g", 0.2518, 0, 0.25], ["Zr", "4d", "1/3", "2/3", 0], ["Sb", "6g", 0.6082, 0, 0.25]], "relaxed_in": "r²SCAN+rVV10", "starting_structure": "a calculated one from the Alexandria database"}, "ground_state": {"method": "r²SCAN+rVV10", "program": "dft", "energy_above_hull_meV_per_atom": 31}, "notes_on_the_results": {"notes": ["No lower state came from starting with parallel or opposed spins."]}}